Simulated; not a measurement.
{"formula": "PdSe2", "space_group": "C2/c", "property": "Raman spectrum", "method": {"name": "harmonic modes at Γ, from force constants and Raman tensors by perturbation theory in r²SCAN, with Placzek's formula for a powder's areas at 532 nm and 300 K, off resonance", "program": "The DFT code, with our own scripts for the modes, their symmetries and their areas", "known_error": "In our tests on 40 insulators, half of 110 measured Raman lines were met within 1.4%, and nine in ten within 7%."}, "notes": ["Strongest means of largest area. Widths aren't calculated, and a narrow line may stand taller."], "caution": "Some of these results are doubtful; see the notes after them.", "values": {"lines_allowed_by_symmetry": 6, "strongest_line_cm-1": null, "strongest_line_percent_of_area": null, "strongest_line_efficiency_1e-9_per_cm_per_sr": null, "total_efficiency_1e-9_per_cm_per_sr": null, "lines": [{"frequency_cm-1": 154, "symmetry": "Ag", "area_percent_of_strongest": null, "kinetic_energy_and_motion": "Se 100%"}, {"frequency_cm-1": 159, "symmetry": "Bg", "area_percent_of_strongest": null, "kinetic_energy_and_motion": "Se 100%"}, {"frequency_cm-1": 186, "symmetry": "Ag", "area_percent_of_strongest": null, "kinetic_energy_and_motion": "Se 100%; stretches Pd–Se"}, {"frequency_cm-1": 193, "symmetry": "Bg", "area_percent_of_strongest": null, "kinetic_energy_and_motion": "Se 100%; stretches Se–Se"}, {"frequency_cm-1": 209, "symmetry": "Bg", "area_percent_of_strongest": null, "kinetic_energy_and_motion": "Se 100%"}, {"frequency_cm-1": 218, "symmetry": "Ag", "area_percent_of_strongest": null, "kinetic_energy_and_motion": "Se 100%; stretches Se–Se"}], "optical_modes_by_where_symmetry_allows_them": {"Raman": "3Ag + 3Bg", "infrared": "5Au + 4Bu"}, "mean_electronic_permittivity": null}, "structure": {"cell": {"a": 10.95, "b": 4.184, "c": 6.712, "beta": 124.91}, "sites": [["Pd", "4c", 0.25, 0.25, 0], ["Se", "8f", 0.109, 0.1623, 0.556]], "relaxed_in": "r²SCAN", "starting_structure": "a calculated one from the Open Quantum Materials Database"}, "ground_state": {"method": "r²SCAN", "program": "dft", "energy_above_hull_meV_per_atom": 0, "magnetic_order": "none"}, "notes_on_the_results": {"notes": ["In r²SCAN the crystal has almost no gap, so any laser would be in resonance.", "In r²SCAN the least direct gap is only 0.24 eV, which is too small for us to rely on a response of third order. So the lines' areas, the permittivity and any longitudinal frequency are unsettled, and nothing that rests on them counts as a value.", "By the unsettled areas, the line of largest area, at 154 cm⁻¹ and of symmetry Ag, has an efficiency of 1077239 × 10⁻⁹ per cm and steradian, and 37% of the area of all the lines. Together, they have 2874826 in the same unit.", "The Raman tensors hadn't quite settled with the k-points and the real-space grids. The DFT code bounds their error by 25% of the largest entry, and a strength goes as their square.", "With a least direct gap of only 0.24 eV in r²SCAN, the Raman strengths are rough, and in our test a gap of 1.2 eV gave ZnO the wrong strongest line. They grow fast as a gap narrows, so any error in the gap shows in them, and a laser of 2.33 eV that is near the real gap, or above it, gives other strengths, by resonance.", "A separate calculation of its harmonic spectrum, by frozen waves, found no imaginary mode at its own wavevectors.", "The remaining notes are on the crystal's structure and ground state.", "In r²SCAN, a gap as narrow as this crystal's is often half the real one, or less."]}, "run_times": {"this_property": ["r²SCAN DFPT Γ-point phonons with their ground state (6 atoms, 288 k-points): 3.5 min on 16 vCPUs (AMD EPYC).", "r²SCAN DFPT Raman tensors and χ⁽²⁾ with their ground state, 2 runs (6 atoms, 3,072-point non-uniform k-mesh for the field's response in a reduced basis): 54 min (144 k-points) and 59 min (320 k-points) on 32 vCPUs.", "Together these used 61 vCPU-hours."]}}